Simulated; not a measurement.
{"formula": "CsLiSO4", "space_group": "Pnma", "property": "the elastic constants, and the bulk, shear and Young's moduli, in a hybrid", "method": {"name": "small strains in a hybrid, starting from the crystal as relaxed in PBE0", "program": "dft", "run_in": "PBE0", "in_general": "The crystal is strained slightly along each independent direction, in the hybrid that relaxed it and its own magnetic order. Each cell's atoms are relaxed on a coarse k-mesh, and r²SCAN's change of stress on a fine one corrects for that, except in a magnetic or correlated insulator, or where a strain nearly closes r²SCAN's gap. The moduli are Hill's means at 0 K. The DFT code relaxes the crystal and each strained cell's atoms, and gives the stresses. Our own scripts combine them and fit the constants."}, "values": {"bulk_modulus_in_GPa": null, "shear_modulus_in_GPa": null, "Young's_modulus_in_GPa": null}, "structure": {"cell": {"a": 8.839, "b": 5.471, "c": 9.589}, "sites": [["Cs", "4c", 0.0075, 0.25, 0.2106], ["Li", "4c", 0.3272, 0.25, 0.913], ["S", "4c", 0.2089, 0.25, 0.5784], ["O", "4c", 0.0434, 0.25, 0.5885], ["O", "4c", 0.2759, 0.25, 0.7188], ["O", "8d", 0.2389, 0.5306, 0.0024]], "relaxed_in": "PBE0", "starting_structure": "a measured one from the Crystallography Open Database"}, "notes_on_the_results": {"notes": ["There are no elastic constants in PBE0. The strained cells are first relaxed in r²SCAN, from the hybrid's structure. There a strain of about 1% moves atoms by up to 0.32 Å, too far for the stresses to be taken as linear in it. So in that functional, and at that lattice, the crystal is very soft along that motion, or unstable."]}, "run_times": {"this_calculation": ["r²SCAN relaxation in a fixed cell for the elastic constants, 7 runs (28 atoms, 54 k-points): from 59 s (11 steps) to 2.4 min (19 steps) on 16 vCPUs, summing to 11 min."]}}